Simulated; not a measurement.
{"formula": "YCo2ZnGe2", "space_group": "P-3m1", "property": "Bader charges", "method": {"name": "r²SCAN, with Bader's analysis of the density", "program": "our DFT code", "known_error": "In our tests on over 100 crystals, our DFT code's and VASP's mean charges of an element differed by 0.01 e in the median, and by about 0.3 e at most, in perchlorates, where our DFT code's match a calculation with all the electrons."}, "notes": ["A Bader charge is not an oxidation state: in a salt it's usually smaller, and in an alloy it also counts how the atoms share the space.", "Our own script averages the atoms' charges, and gives any maximum of the density on a bond between two like atoms of a non-metal or metalloid to those atoms.", "Electrons between the atoms, as in an electride, count as an atom's unless the density has a maximum there.", "The remaining notes are on the crystal's structure and ground state.", "r²SCAN puts the magnetic metals Cr, Fe and Co too low in energy beside many of their compounds, so one that has been made can seem unstable, most of all where that element is among its competing phases."], "caution": "The crystal's structure or ground state is in some doubt; see the notes after the results.", "structure": {"cell": {"a": 4.022, "c": 6.645}, "sites": [["Y", "1a", 0, 0, 0], ["Co", "2d", "1/3", "2/3", 0.366], ["Zn", "1b", 0, 0, 0.5], ["Ge", "2d", "1/3", "2/3", 0.7268]], "relaxed_in": "r²SCAN", "starting_structure": "a calculated one from the Alexandria database"}, "values": {"mean_charges_e": {"Y": 1.69, "Co": -0.31, "Zn": 0.32, "Ge": -0.69}, "mean_basin_volumes_Å3": {"Y": 15.7, "Co": 13.5, "Zn": 11.2, "Ge": 19.6}}, "ground_state": {"method": "r²SCAN", "program": "our DFT code", "energy_above_hull_meV_per_atom": 61, "magnetic_order": "antiferromagnetic"}, "notes_on_the_results": {"notes": ["The remaining notes are on the crystal's structure and ground state.", "DFT often gives a metal weak moments that the real one lacks, so this one's may not be real.", "In its magnetic order, a distortion strains the crystal by up to 0.2%, which is averaged out in the structure that is given."]}, "run_times": {"this_property": ["Our DFT code, r²SCAN single point with Bader charges (12 atoms, 576 k-points, spin-polarised): 50 s on 16 vCPUs (AMD EPYC)."]}}